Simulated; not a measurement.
{"formula": "CrNiPd2", "space_group": "P4/mmm", "property": "Bader charges", "method": {"name": "r²SCAN, with Bader's analysis of the density", "program": "our DFT code", "known_error": "In our tests on over 100 crystals, our DFT code's and VASP's mean charges of an element differed by 0.01 e in the median, and by about 0.3 e at most, in perchlorates, where our DFT code's match a calculation with all the electrons."}, "notes": ["A Bader charge is not an oxidation state: in a salt it's usually smaller, and in an alloy it also counts how the atoms share the space.", "Our own script averages the atoms' charges, and gives any maximum of the density on a bond between two like atoms of a non-metal or metalloid to those atoms.", "Electrons between the atoms, as in an electride, count as an atom's unless the density has a maximum there.", "The remaining notes are on the crystal's structure and ground state.", "r²SCAN puts the magnetic metals Cr, Fe and Co too low in energy beside many of their compounds, so one that has been made can seem unstable, most of all where that element is among its competing phases.", "r²SCAN can give a metal moments that are too large, or that the real one lacks, and can choose the wrong order."], "values": {"mean_charges_e": {"Cr": 0.97, "Ni": 0.04, "Pd": -0.51}, "mean_basin_volumes_Å3": {"Cr": 10.4, "Ni": 11.9, "Pd": 16.2}}, "structure": {"cell": {"a": 3.866, "c": 3.66}, "sites": [["Cr", "1a", 0, 0, 0], ["Ni", "1c", 0.5, 0.5, 0], ["Pd", "2e", 0, 0.5, 0.5]], "relaxed_in": "r²SCAN", "starting_structure": "a calculated one from the Alexandria database"}, "ground_state": {"method": "r²SCAN", "program": "our DFT code", "energy_above_hull_meV_per_atom": 57, "magnetic_order": "ferrimagnetic"}, "run_times": {"this_property": ["Our DFT code, r²SCAN single point with Bader charges (8 atoms, 10×10×10 k-mesh, spin-polarised): 2.1 min on 4 vCPUs (AMD EPYC)."]}}